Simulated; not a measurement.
{"formula": "CrRh4ZnGa2", "space_group": "P4/mmm", "property": "magnetocrystalline anisotropy and orbital moments", "method": {"name": "r²SCAN with spin–orbit coupling, in the projected form, by second variation, summed by tetrahedra", "program": "dft", "known_error": "On 20 ferromagnetic metals in our tests, given their measured structures and orders, it had the measured easy direction for 16 and the anisotropy constant within a factor of two for 10, but another order can reverse its sign. r²SCAN has no unique form for spins that can tilt. On 60 random magnets with small cells, in the DFT code but with smearing, older PAW data and coarser k-meshes, the spin–orbit part in its multicollinear form, which we trust less, differed from the projected form's by a median of 21%, and had the other sign for 6. In the projected form, second variation came within 10% of self-consistent runs for 56 of the 58 of those that had both."}, "notes": ["In the calculated order, spins are opposed in half of the Cr–Cr pairs at 4.23 Å and in all at 5.99 Å. The real crystal's pattern can be another.", "The anisotropy is for 0 K, and includes the dipolar energy. We haven't tested the orbital moments against measurements.", "The remaining notes are on the crystal's structure and ground state.", "r²SCAN can give a metal moments that are too large, or that the real one lacks, and can choose the wrong order."], "structure": {"cell": {"a": 4.234, "c": 6.001}, "sites": [["Cr", "1a", 0, 0, 0], ["Rh", "4i", 0, 0.5, 0.2496], ["Zn", "1d", 0.5, 0.5, 0.5], ["Ga", "1b", 0, 0, 0.5], ["Ga", "1c", 0.5, 0.5, 0]], "relaxed_in": "r²SCAN", "starting_structure": "a calculated one from the Open Quantum Materials Database"}, "values": {"anisotropy_constant_MJ_per_m3": 0.3, "anisotropy_energy_meV_per_magnetic_atom": 0.2, "easy_axis": "c", "hard_axis": "a", "direction_is_clear_of_the_k_point_error": true, "orbital_moments_μB": {"spins along c": {"Cr": 0.008, "Rh": -0.007}, "spins along b": {"Cr": 0.002, "Rh": -0.008}}}, "ground_state": {"method": "r²SCAN", "program": "dft", "energy_above_hull_meV_per_atom": 0, "magnetic_order": "antiferromagnetic"}, "notes_on_the_results": {"notes": ["Spin–orbit coupling is added to the collinear state by second variation. In r²SCAN the spin moments within atomic spheres are Cr ±2.77 μB.", "The easiest direction is c. Spins along b cost 0.205 meV per magnetic atom more, and along a, the hardest, 0.410. The barrier between the first two is K = 0.305 MJ/m³, to within about 0.066 from the k-points and how they are summed. The order has less symmetry than the crystal, and this is for the domain whose spins are reversed by the shortest step along b and kept by that along a.", "In meV per magnetic atom, the energy along b less that along c is made of +0.278 from spin–orbit coupling in second variation with smearing, −0.089 from removing the smearing and +0.016 from the dipolar fields between the atoms (without a sample's shape). Half the change in each element's spin–orbit energy is Cr −0.064, Rh +0.307, Zn +0.001, Ga +0.020. That splits what two elements cause together equally between them, and would add up to the first part if second order were exact.", "Orbital moments are means over a site's atoms, projected on orthogonalised (Löwdin) atomic orbitals, in second variation, and positive where parallel to the atom's spin.", "The dipolar part is summed over the spin density of the run without spin–orbit coupling. It leaves out each atom's field on itself, taking an atom to be all the points that lie nearest to it.", "In its projected form, r²SCAN sees the spin density only along the direction that is being tested, so a tilt of the spins away from that direction has no exchange field.", "The finest k-mesh has 6,075 points. The directions' energies are summed on it by tetrahedra, which have no smearing but converge more slowly with the k-mesh. The density, the spin and orbital moments and the elements' shares have a Gaussian smearing of 0.1 eV. The PAW data and the cutoff, of 528 eV, are the defaults of the DFT code."]}, "run_times": {"this_property": ["r²SCAN single point (16 atoms, 225 k-points, spin-polarised): 1.7 min on 8 vCPUs (Intel Xeon).", "NumPy and SciPy, dipolar sum over the spin density: 10 s on 8 vCPUs (Intel Xeon).", "r²SCAN single point with force-theorem magnetic anisotropy, continued from the converged state, 2 runs (16 atoms, 225 k-points, spin-polarised): 7.4 min (1,800-point k-mesh for the non-self-consistent bands) and 15 min (6,075-point k-mesh for the non-self-consistent bands) on 8 vCPUs (Intel Xeon).", "Together these used 3.2 vCPU-hours."]}}